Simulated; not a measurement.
{"title": "Br* + H* → HBr(g), at the two atoms of one dimer (Ge–Br and Ge–H) on Si(001)-2×1", "sort": "recombinative desorption", "process": "epitaxy on Si from the vapour, or its doping, pretreatment or contamination", "equation": "Br* + H* → HBr(g)", "surface": "Si(001)-2×1: rows of dimers, eight to a cell. It is clean but for the reacting site. The site is the two atoms of one dimer (Ge and Ge), of which the first bears Br and the second H. In the equation, * marks a group on the surface.", "series": [{"series": "recombinative desorption, as the reaction changes (crystal: Si; face: (001)-2×1; cover of the other sites: none; site: the two atoms of one dimer; site's atoms: Ge and Ge)", "what_changes": "the reaction", "here": "Br* + H* → HBr(g), at the two atoms of one dimer (Ge–Br and Ge–H)"}, {"series": "recombinative desorption, as the site's atoms change (reaction: Br* + H* → HBr(g); crystal: Si; face: (001)-2×1; cover of the other sites: none; site: the two atoms of one dimer)", "what_changes": "the site's atoms", "here": "at the two atoms of one dimer (Ge–Br and Ge–H)"}, {"series": "recombinative desorption, as the face changes (reaction: Br* + H* → HBr(g); crystal: Si; cover of the other sites: none; site's atoms: Ge and Ge)", "what_changes": "the face", "here": "(001)-2×1, at the two atoms of one dimer (Ge–Br and Ge–H)"}, {"series": "recombinative desorption, as the cover of the other sites changes (reaction: Br* + H* → HBr(g); crystal: Si; face: (001)-2×1; at the two atoms of one dimer (Ge–Br and Ge–H))", "what_changes": "the cover of the other sites", "here": "none"}, {"series": "recombinative desorption, as the site changes (reaction: Br* + H* → HBr(g); crystal: Si; face: (001)-2×1; cover of the other sites: none; site's atoms: Ge and Ge)", "what_changes": "the site", "here": "at the two atoms of one dimer (Ge–Br and Ge–H)"}], "method": {"slab": "The slab has 7 atomic layers, and was built at the bulk's r²SCAN+rVV10 lattice constants. Its lowest two layers are held, as is the underside's ending of H. The top's reconstruction and cover were chosen, and weren't tested against others. For this record DFT relaxed all but the 64 held atoms of the slab's 146 (Ge₂Si₁₁₀H₃₃Br), in a periodic cell of 15.37 by 15.37 Å at 90° (2.36 nm²) that is 25 Å high.", "dft": "Plane-wave PAW DFT in our DFT code, with a cutoff of 510 eV (around which the plane waves fade out), the single k-point (0.25, 0.25), Gaussian smearing of 0.02 eV and a dipole correction. Each gas is one molecule in a box, at the same cutoff. Structures were converged on r²SCAN+rVV10's own forces, to 0.03 eV/Å unless a doubt says otherwise, by our optimiser, in which a learned potential only chooses the next point. Each energy is then a single point with a search for lower electronic states, magnetic ones included. The values in HSE06-D3(BJ), rev-vdW-DF2 and RPBE are such single points on r²SCAN+rVV10's structures, and not those methods' own minima or saddles. RPBE has no dispersion term, so can put a state that dispersion binds, as it does a large adsorbed molecule, far too high.", "search": "Paths were searched with the potential PET-MAD (PET-MAD-S 1.6, learned from r²SCAN without spin), with D3(BJ) added. From 3 choices of reacting atoms it relaxed 189 poses with the bonds half made, tried to climb from 4 of them to saddles, and drove the bonds from 20 other starts, and found 20 paths, repeats included. 2 of the lowest paths were then tried in DFT. The record gives one that runs downhill from the gas if there is one, and otherwise the lowest, preferring those without side reactions. A lower path, or another reaction altogether, may exist.", "zero_point_terms": "They are harmonic, from the vibrations of 8 atoms at and around the reacting bonds, with all the others held. Each is for r²SCAN+rVV10's own states, and needn't suit a method whose value is between others.", "warnings": "The optimiser's points go through the program's interface for dynamics, which can warn of a trajectory's energy whenever the search jumps to an unrelated structure. A real change of electronic state at a given structure shows against its single point, and is then listed as a doubt."}, "known_errors": ["This sort of step missed our check against measurements. Against 6 measured barriers to the desorption of H₂ from Si, Ge and diamond, and of HCl and HBr from Ge, with zero-point terms added and the lowest of our mechanisms for each, r²SCAN+rVV10 was off by 0.33 eV on average (15% of their mean size), and too high in 4. On the same structures the error was 0.34 eV (15%) in HSE06-D3(BJ), 0.43 eV (19%) in rev-vdW-DF2, 0.49 eV (21%) in RPBE. Of 8 differences over 0.3 eV between those cases, r²SCAN+rVV10 had the right sign in 8, and was off by 0.63 eV (39%) on average. Most of the references rest on desorption peaks with an assumed prefactor, and are uncertain by about 15%. The largest misses, on diamond, are each for one mechanism. ", "In 94 random steps of this kind, a second search with two to four times the tries found a path more than 0.1 eV lower, or one with no barrier, in 6, where barriers averaged 1.0 eV. Six slower ones hadn't ended, and neither search can find a mechanism that wasn't among its routes.", "On our structures, mostly of non-metals, VASP's single points repeated 133 of r²SCAN+rVV10's barriers to 0.008 eV on average (1% of their mean size), and 159 reaction energies to 0.012 eV (1%). A finer k-mesh moved such values by under 0.01 eV on average (under 1%), and by 0.17 eV at most.", "Energies are electronic ones, extrapolated to no smearing, with no zero-point, thermal or entropy terms and no spin–orbit coupling. They hold for this slab and coverage, and the slab's size wasn't varied for this case."], "reacting_bonds": {"site_and_mechanism": "the two groups join and leave", "bonds_to_form": ["Br146–H145"], "bonds_to_break": ["Ge12–H145"], "pairs_that_the_search_drew_together": ["Ge11–H145"], "bonds_free_to_break_or_stay": ["Ge11–Br146"]}, "outcome": "No saddle was found. The path rose to a shallow minimum 1.73 eV above its start. So as far as it was followed, the step needs only the rise to the products apart. The rest of the way to the gas wasn't calculated.", "values": [{"quantity": "rise with no saddle", "definition": "The energy of the products apart less that of the surface before the step. r²SCAN+rVV10 found no saddle on the way. The other methods didn't test for one.", "eV": {"r²SCAN+rVV10": 2.16, "HSE06-D3(BJ)": 2.17, "rev-vdW-DF2": 1.84, "RPBE": 1.47}, "agreement": "The slab's 3 methods with dispersion span 0.33 eV, or 15% of r²SCAN+rVV10's value.", "zero_point_term_to_add_eV": {"r²SCAN+rVV10": -0.07}}, {"quantity": "reaction energy", "definition": "The energy of the products apart less that of the surface before the step. It's negative where the step releases energy. The surface after is the lowest of 3 relaxed forms.", "eV": {"r²SCAN+rVV10": 2.16, "HSE06-D3(BJ)": 2.17, "rev-vdW-DF2": 1.84, "RPBE": 1.47}, "agreement": "The slab's 3 methods with dispersion agree on the sign, and span 0.33 eV, or 15% of r²SCAN+rVV10's value. RPBE, without dispersion, has the same sign as r²SCAN+rVV10.", "zero_point_term_to_add_eV": {"r²SCAN+rVV10": -0.07}}, {"quantity": "reaction energy before anything leaves", "definition": "The energy of the path's end less that of the surface before the step.", "eV": {"r²SCAN+rVV10": 1.73, "HSE06-D3(BJ)": 1.7, "rev-vdW-DF2": 1.46, "RPBE": 1.44}, "agreement": "The slab's 3 methods with dispersion agree on the sign, and span 0.27 eV, or 16% of r²SCAN+rVV10's value. RPBE, without dispersion, has the same sign as r²SCAN+rVV10.", "zero_point_term_to_add_eV": {"r²SCAN+rVV10": -0.05}}, {"quantity": "desorption energy of what leaves", "definition": "The energy of the products apart less that of the path's end. It includes the surface's relaxation afterwards, and no barrier to it was searched for.", "eV": {"r²SCAN+rVV10": 0.43, "HSE06-D3(BJ)": 0.47, "rev-vdW-DF2": 0.37, "RPBE": 0.03}, "agreement": "The slab's 3 methods with dispersion agree on the sign, and span 0.10 eV, or 23% of r²SCAN+rVV10's value.", "zero_point_term_to_add_eV": {"r²SCAN+rVV10": -0.03}}], "notes": ["HSE06-D3(BJ)'s values are less sure, since the program warned of the surface before the step, the path's end and the surface after the step (dispersion reference change)."], "states": {"about": "All of these are r²SCAN+rVV10's, unless a key names another method. An atom's number is its place in the cell, and a bonded neighbour is any atom within about 1.3 times the sum of the covalent radii, which at a saddle can be a mere contact. Energies count from the surface before the step, with any arriving gas far away. Stiff vibrations are the harmonic ones above 1300 cm⁻¹, of the atoms around the reacting bonds alone. Bader's charges are left out where their basins were doubtful, and on a slab with covalent bonds between like atoms, where their signs can mislead. Löwdin's are on another scale, and are too positive by the electrons that their orbitals miss, as their mean shows. A slab's gap and edges are those of the whole thin slab at its k-points, surface states and underside included, so they aren't the material's own. Those points omit Γ, so they can overstate even the slab's gap, and serve only to compare states. Where a molecule has no bound empty level, its LUMO is a state of its box. The dipole is the whole cell's, and is positive where its positive end is on top.", "in_order": [{"state": "the surface before the step", "is": "a minimum", "energy_eV": 0.0, "lengths_Å": {"Br146–H145": 3.98, "Ge12–H145": 1.53, "Ge11–H145": 3.42, "Ge11–Br146": 2.34}, "stiff_vibrations_per_cm": [2086], "bonded_neighbours_Å": {"Ge11": "Br146 2.34, Si27 2.40, Si23 2.40, Ge12 2.50", "Ge12": "H145 1.53, Si28 2.40, Si24 2.40, Ge11 2.50", "H145": "Ge12 1.53", "Br146": "Ge11 2.34"}, "loewdin_charges_e": {"Ge11": 0.2, "Ge12": 0.07, "H145": 0.0, "Br146": -0.2, "mean of all atoms": 0.04}, "gap_eV": {"r²SCAN+rVV10": 0.64, "HSE06-D3(BJ)": 1.02}, "band_edges_from_the_vacuum_eV": {"r²SCAN+rVV10": {"highest_filled": -5.44, "lowest_empty": -4.8}, "HSE06-D3(BJ)": {"highest_filled": -5.62, "lowest_empty": -4.59}}, "dipole_e_Å": -0.44}, {"state": "the path's start", "is": "a minimum", "energy_eV": 0.0, "lengths_Å": {"Br146–H145": 3.96, "Ge12–H145": 1.53, "Ge11–H145": 3.4, "Ge11–Br146": 2.34}}, {"state": "the path's end", "is": "a minimum", "energy_eV": 1.73, "lengths_Å": {"Br146–H145": 1.44, "Ge12–H145": 2.8, "Ge11–H145": 2.87, "Ge11–Br146": 2.83}, "stiff_vibrations_per_cm": [2341], "bonded_neighbours_Å": {"Ge11": "Si27 2.39, Si23 2.39, Ge12 2.54, Br146 2.83", "Ge12": "Si28 2.46, Si24 2.46, Ge11 2.54", "H145": "Br146 1.44", "Br146": "H145 1.44, Ge11 2.83"}, "loewdin_charges_e": {"Ge11": 0.15, "Ge12": -0.2, "H145": 0.21, "Br146": 0.05, "mean of all atoms": 0.04}, "gap_eV": {"r²SCAN+rVV10": 0.63, "HSE06-D3(BJ)": 1.01}, "dipole_e_Å": -0.04}, {"state": "the surface after the step", "is": "a minimum", "bonded_neighbours_Å": {"Ge11": "Si27 2.38, Si23 2.38, Ge12 2.52", "Ge12": "Si24 2.47, Si28 2.47, Ge11 2.52"}, "loewdin_charges_e": {"Ge11": 0.19, "Ge12": -0.13, "mean of all atoms": 0.04}, "gap_eV": {"r²SCAN+rVV10": 0.6, "HSE06-D3(BJ)": 0.98}, "band_edges_from_the_vacuum_eV": {"r²SCAN+rVV10": {"highest_filled": -5.32, "lowest_empty": -4.72}, "HSE06-D3(BJ)": {"highest_filled": -5.48, "lowest_empty": -4.5}}, "dipole_e_Å": -0.29}, {"state": "the leaving gas", "is": "a molecule of HBr", "lengths_Å": {"Br146–H145": 1.42}, "stiff_vibrations_per_cm": [2638], "bonded_neighbours_Å": {"H145": "Br146 1.42", "Br146": "H145 1.42"}, "loewdin_charges_e": {"H145": 0.22, "Br146": -0.14, "mean of all atoms": 0.04}, "homo_lumo_gap_eV": {"r²SCAN+rVV10": 6.8, "HSE06-D3(BJ)": 7.32}}]}, "structures": {"about": "Positions in Å of the reacting groups and the atoms that hold them, with the vacuum along +z. The slab is periodic in its plane, so two bonded atoms may be printed a cell apart. The minima and saddles are r²SCAN+rVV10's.", "the path's start": "Ge11 8.29 7.69 14.94; Ge12 10.78 7.69 15.06; Si23 7.79 5.65 13.78; Si24 11.43 5.78 13.76; Si27 7.79 9.73 13.78; Si28 11.43 9.60 13.76; H145 11.32 7.69 16.49; Br146 7.41 7.69 17.11", "the path's end": "Ge11 8.53 7.69 14.71; Ge12 10.97 7.69 15.41; Si23 7.78 5.62 13.77; Si24 11.44 5.87 13.82; Si27 7.78 9.75 13.77; Si28 11.44 9.51 13.82; H145 9.12 7.70 17.52; Br146 7.69 7.69 17.40"}, "run_times": ["relaxations with the learned potential PET-MAD and D3(BJ) (146 atoms): 59 s on 8 vCPUs (Intel Xeon).", "r²SCAN+rVV10 relaxation in our DFT code, with the learned potential PET-MAD choosing the steps, 7 runs (144 to 146 atoms): 66 to 217 s each on 16 vCPUs (AMD EPYC, Intel Xeon).", "r²SCAN+rVV10 single point in our DFT code, with a search for lower electronic states, 10 runs (144 to 146 atoms): 128 to 639 s each on 16 vCPUs (AMD EPYC, Intel Xeon).", "search for the step's paths with the learned potential PET-MAD and D3(BJ) (146 atoms): 3,848 s on 16 vCPUs (AMD EPYC).", "r²SCAN+rVV10 search for saddles and their ends in our DFT code, with the learned potential PET-MAD choosing the steps (146 atoms): 2,671 s on 16 vCPUs (AMD EPYC).", "r²SCAN+rVV10 relaxation of a molecule in our DFT code, with the learned potential PET-MAD choosing the steps (2 atoms): 24 s on 8 vCPUs (Intel Xeon).", "r²SCAN+rVV10 single point of a molecule in our DFT code, with a search for lower electronic states (2 atoms): 28 s on 8 vCPUs (AMD EPYC).", "rev-vdW-DF2 single point of a molecule in our DFT code, with a search for lower electronic states (2 atoms): 20 s on 8 vCPUs (AMD EPYC).", "RPBE single point of a molecule in our DFT code, with a search for lower electronic states (2 atoms): 12 s on 8 vCPUs (AMD EPYC).", "HSE06-D3(BJ) single point of a molecule in our DFT code, with a search for lower electronic states (2 atoms): 17 s on 8 vCPUs (Intel Xeon).", "rev-vdW-DF2 single point in our DFT code, with a search for lower electronic states (146 atoms): 117 s on 16 vCPUs (AMD EPYC).", "RPBE single point in our DFT code, with a search for lower electronic states (146 atoms): 77 s on 16 vCPUs (AMD EPYC).", "HSE06-D3(BJ) single point in our DFT code, with a search for lower electronic states (146 atoms): 24 s on one H200.", "rev-vdW-DF2 single points on 2 structures in our DFT code, with a search for lower electronic states (146 atoms): 179 s on 16 vCPUs (AMD EPYC).", "RPBE single points on 2 structures in our DFT code, with a search for lower electronic states (146 atoms): 169 s on 16 vCPUs (AMD EPYC).", "HSE06-D3(BJ) single points on 2 structures in our DFT code, with a search for lower electronic states (146 atoms): 39 s on one H200.", "r²SCAN+rVV10 force constants by finite differences in our DFT code, 3 runs (144 to 146 atoms): 369 to 1,115 s each on 16 vCPUs (AMD EPYC, Intel Xeon).", "r²SCAN+rVV10 force constants by finite differences in our DFT code (2 atoms): 40 s on 8 vCPUs (AMD EPYC)."]}